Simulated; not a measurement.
{"formula": "YScRhIr", "space_group": "F-43m", "property": "orbital make-up of the electronic states", "method": {"name": "r²SCAN, with Löwdin's projections of the states", "program": "our DFT code", "known_error": "In our tests on 61 crystals, our DFT code and VASP agreed within 0.05 eV on a centre and 1 point on a share nine times in ten, but another choice of orbitals often changes a share by 10 to 60% of itself, and typically moves a centre by 0.1 eV, or by 0.3 for an early metal's d and 0.7 for a metal's p."}, "notes": ["Our DFT code projects the states on free atoms' orbitals, made orthogonal by Löwdin's method, and our own script averages over energy, so counts and shares are approximate.", "A shell's centre is the mean energy of the middle 80% of its filled states, over all its element's atoms, and its marks are the means around their 10% and 90% points. Its count includes its share of the bonds, so a formally empty shell has one too.", "Energies are from the Fermi level, and states are counted down to −12 eV, or −17 for Y 4d and Sc 3d. A shell may have gaps between its marks, so its centre is a mean and needn't be a level. Weight in a distant band can pull a mark far out, and the centre too.", "Densities of states are of both spins, and are converged to about 5%, except beside narrow peaks and in dips. Those at the Fermi level are averaged over about 0.1 eV, so beside a steep edge they take in its tail.", "The rest of the states lies in shells that aren't named, such as most elements' outer s, or in no orbital, as between the atoms. Most metals' empty p shells aren't projected on, so their neighbours' counts and shares take in part of that weight.", "The d shells of Y and Sc are wide enough to take in part of the neighbours' states, so their weight in the filled states and at the Fermi level can be too high.", "These states are calculated without spin–orbit coupling, which would split Ir 5d."], "values": {"filled_shells": {"Y 4d": {"electrons_per_atom": 2.2, "centre_eV": -2.91, "lower_mark_eV": -4.4, "upper_mark_eV": -0.9}, "Sc 3d": {"electrons_per_atom": 1.7, "centre_eV": -2.54, "lower_mark_eV": -4.1, "upper_mark_eV": -0.8}, "Rh 4d": {"electrons_per_atom": 8.4, "centre_eV": -2.55, "lower_mark_eV": -3.8, "upper_mark_eV": -1.4}, "Ir 5d": {"electrons_per_atom": 8.1, "centre_eV": -2.79, "lower_mark_eV": -3.9, "upper_mark_eV": -1.6}}, "states_at_the_fermi_level_per_eV_per_atom": 0.31, "mean_states_per_eV_per_atom_in_ranges_from_the_fermi_level": {"−1.5 to 0 eV": 0.45, "−0.3 to 0 eV": 0.31, "0 to 0.3 eV": 0.32, "0 to 1.5 eV": 0.61}, "shares_at_the_fermi_level_percent": {"Rh 4d": 38, "Ir 5d": 18, "Y 4d": 14, "Sc 3d": 14, "the rest": 17}, "states_at_the_fermi_level_per_eV_per_atom_of_its_element": {"Y 4d": 0.17, "Sc 3d": 0.17, "Rh 4d": 0.47, "Ir 5d": 0.22}}, "structure": {"cell": {"a": 6.635}, "sites": [["Y", "4a", 0, 0, 0], ["Sc", "4b", 0.5, 0.5, 0.5], ["Rh", "4c", 0.25, 0.25, 0.25], ["Ir", "4d", 0.75, 0.75, 0.75]], "relaxed_in": "r²SCAN", "starting_structure": "a calculated one from the Alexandria database"}, "ground_state": {"method": "r²SCAN", "program": "our DFT code", "energy_above_hull_meV_per_atom": 49, "magnetic_order": "none"}, "notes_on_the_results": {"notes": ["Within 1.5 eV of the Fermi level the density of states, per eV and atom and averaged over about 0.1 eV, is highest (0.99) at the upper end of that range. Within 1.5 eV of the Fermi level it is lowest (0.27) at +0.05 eV."]}, "run_times": {"this_property": ["Our DFT code, r²SCAN single point with density of states (4 atoms, 9×9×9 k-mesh, 17×17×17 k-mesh for the density of states): 11 s on 4 vCPUs (AMD EPYC)."]}}